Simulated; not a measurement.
{"formula": "Cu2SiSeS2", "space_group": "Imm2", "property": "point defect", "of": {"defect": "Cu vacancy"}, "method": {"name": "r²SCAN supercell at one k-point, searched from several starting structures in PBEsol, corrected for its size, and set against HSE06's band edges", "program": "VASP 6.6.1, with our DFT code for the band edges and the permittivity, and pydefect 0.10.1 for the correction", "known_error": "This sort of defect wasn't checked systematically, but donors' levels deeper than 0.1 eV were 0.4 eV from measured ones on average, and anion vacancies' 0.6 eV; formation energies were 0.5 eV off for Schottky and Frenkel pairs, nearly all in halides, and a like calculation of neutral oxygen vacancies was 0.8 eV off."}, "notes": ["Charges from +1 to −1 were calculated, in a supercell of 54 atoms whose images lie 11.1 Å apart. There, at one mean-value k-point, away from Γ, VASP relaxed six defect structures with PBEsol, and then, with r²SCAN, the best at each charge that the defect held. A relaxation stops, often at its first step in the second functional, once it is predicted to gain under 4 meV more in the first or 8 meV in the second, and that gain is counted. One that runs out of steps may have up to 50 meV left. The size correction (after Kumagai and Oba) uses a static permittivity of 9.8 to 12.5 by axis.", "The remaining notes are on the crystal's structure and ground state.", "r²SCAN puts Cu's and Ag's filled d levels too high, so such a compound's gap is typically 0.6 to 1.1 eV too narrow, and can close."], "caution": "Some of these results are doubtful; see the notes after them.", "values": {"host_band_gap_eV": 1.26, "stable_charges": [0, -1], "transition_levels": [{"charges": "0/-1", "above_valence_band_eV": 0.06, "below_conduction_band_eV": 1.21, "kind": "shallow acceptor"}], "formation_energy_with_fermi_level_at_valence_band_top_eV": {"0": 0.83, "-1": 0.89}, "formation_energy_with_fermi_level_in_mid_gap_eV": 0.26, "growth_for_these_energies": {"favours_the_defect": "most", "chemical_potentials_from_elements_at_0_K_eV": {"Cu": -0.02}, "in_equilibrium_with": ["solid Cu₅Si₂S₇ (structure by analogy)", "solid Cu₃SiSe₄ from OQMD", "solid SiSe₂ (structure by analogy)"]}}, "structure": {"cell": {"a": 3.745, "b": 11.056, "c": 5.371}, "sites": [["Cu", "4d", 0, 0.3252, 0], ["Si", "2a", 0, 0, 0.0602], ["Se", "2b", 0, 0.5, 0.2856], ["S", "4d", 0, 0.1631, 0.2632]], "relaxed_in": "r²SCAN", "starting_structure": "a calculated one, made by putting other elements into a structure from the Materials Project or the Crystallography Open Database and relaxing it with the learned potential PET-OMat"}, "ground_state": {"method": "r²SCAN", "program": "our DFT code", "energy_above_hull_meV_per_atom": 5, "magnetic_order": "none"}, "notes_on_the_results": {"notes": ["Aligned by the mean electrostatic potential, HSE06's valence-band top lies 0.69 eV below r²SCAN's, and its conduction-band bottom 0.07 eV above r²SCAN's, whose gap is 0.50 eV with the supercell's settings. Unless it is said below, a deep level stays put while those edges move, so its depth changes by that edge's shift.", "The level (0/−1) is shallow: no deeper state of its hole was found by a search that began in PBEsol, and a hydrogen-like model with a calculated band mass of 0.49 free-electron masses binds it by roughly 0.058 eV.", "At a charge of −1, its 3 nearest S (at first 2.27 Å away) move about 0.05 Å inwards, and its nearest Se (at first 2.47 Å away) moves about 0.05 Å inwards.", "These energies put the crystal 5 meV per atom above its competing phases of other formulas, which is within the functional's error, so it is taken as level with them, which narrows the chemical potentials' range or fixes them.", "With the Fermi level less than 0.38 eV below the conduction-band bottom its energy is below zero, so it would form until it had pushed the Fermi level back.", "Another form of this crystal is 5 meV per atom lower, so this one may be unstable to a distortion that this supercell can't hold."]}, "run_times": {"this_property": ["Our DFT code, r²SCAN single point (6 atoms, 72 k-points): 6 s on 4 vCPUs (Intel Xeon 6975P-C).", "Our DFT code, HSE06 single point with band energies (6 atoms, 135 k-points, bands at 1 k-point): 36 s on 16 vCPUs (AMD EPYC).", "Our DFT code, r²SCAN single point with band energies (6 atoms, 243 k-points, bands at 4 k-points): 10 s on 4 vCPUs (AMD EPYC).", "Our DFT code, r²SCAN DFPT Γ-point phonons, permittivity and Born charges with their ground state (6 atoms, 320 k-points, further k-points of its own for the field's response): 2.4 min on 4 vCPUs (Intel Xeon 6975P-C).", "pydefect, finite-size charge corrections, 5 runs: 3 s each on 4 vCPUs (AMD EPYC), summing to 15 s.", "Its runs, timed or not, include those on the perfect crystal, and any on an element, but not those behind its hull of competing phases."]}}